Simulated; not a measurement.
{"fragment": "O", "formula": "O", "covered_by": "Si*, 18 in the cell, or 13.2 a nm²", "face": "C54-TiSi₂(111)", "about": "Part of a network of reactions for the thermal atomic layer deposition of TiSi2 on itself. The slab was cut from the crystal at rev-vdW-DF2's lattice (a = 4.805, b = 8.267, c = 8.541 Å), and is 6.9 Å thick, with its lowest 42% of atoms held and Si outermost. In rev-vdW-DF2 it had the lowest surface energy of 26 endings of 9 low-index faces that aren't polar, each in its smallest cell, at chemical potentials midway between those of the film's equilibria with its two neighbouring solids. In rev-vdW-DF2's tests of this slab with Cl, CO and an adatom, a finer k-mesh than the energies' moved an energy of adsorption by up to 0.01 eV (1.1%), a wider cell (where the site was the same) by 0.006 eV (0.5%), and more held layers by 0.04 eV (3.5%), where the percentages are of those energies' mean size. The film is taken to be this form of the crystal, though it may grow in another, or be amorphous.", "method": "Plane-wave PAW DFT in our DFT code. rev-vdW-DF2 made the structures and vibrations, from starts that learned potentials proposed, and r²SCAN+rVV10, optB88-vdW and RPBE are single points on those structures. optB88-vdW is close kin to rev-vdW-DF2, so their agreement shows little. RPBE has no dispersion, so it binds large fragments too weakly, to the slab and to each other. A star marks what is adsorbed. Energies are electronic, with no zero-point energy unless they say so. PET-MAD ran with D3 dispersion. The slab is Ti24Si48, with its lowest 30 atoms held, in a cell of 1.36 nm² by 22.5 Å, with a dipole correction. Its k-mesh is 2×2 shifted for structures and 3×3 for energies, which are extrapolated from a Gaussian smearing of 0.2 eV. Each energy had a search for lower electronic states. rev-vdW-DF2's also tested for a magnet, and the other methods have spin only where it found one. In a bond or a structure the slab's atoms are marked (s) and the layer's (l), and z is from the slab's highest atom under the layer alone. Atoms count as bonded within 1.22 times the sum of their covalent radii plus 0.1 Å, and hollows of different stacking aren't told apart. Wavenumbers are with the slab held still, so by the reduced mass the stretch of a bond to one of its atoms is too low, by up to about half where that atom is much the lighter. The layer is held still too, so the stretch of a heavy atom's bond to one of its light atoms can be several times too low. The layer serves as the surface. Its atoms stay near their places in the lowest arrangement found in which all touch the slab, and none of the slab's moves by over about 1.8 Å. Each energy is taken against that layer alone. Whatever the equation names is added to the whole layer. Whether such a layer would form, or last at a process's temperature, isn't tested here.", "the_layer_alone_in_rev-vdW-DF2": {"copies_by_their_bonds": {"Si to 4 Si and 2 Ti": 6, "Si to 2 Si and 1 Ti": 6, "Si to 3 Si and 1 Ti": 3, "Si to 1 Si": 3}, "contacts_of_bonding_length_between_copies": {"Si–Si": 27}, "it_rebuilds_the_face": "It moves atoms of the slab by up to about 1.1 Å."}, "known_errors": ["Against 9 binding energies of H, O and small molecules on Ru, Rh and Ir, derived from measurements, the mean absolute error was 0.33 eV (29% of the mean size) in rev-vdW-DF2, 0.49 (43%) in r²SCAN+rVV10, 0.33 (29%) in optB88-vdW and 0.29 (25%) in RPBE. In rev-vdW-DF2, all of them were too strong. RPBE's error is mostly that of NH₃ and two alkanes, which it binds too weakly or not at all. In rev-vdW-DF2, 7 differences between them of over 0.2 eV (0.61 on average) were 25% off, and 100% had the right sign. So rev-vdW-DF2 missed our pass mark (0.2 eV and 25%, with differences under 50% off and 85% right in sign). Trends between faces are barely tested. No measured case had a halogen, a precursor or a large ligand, or was on Mo or a compound.", "That check is of clean faces. Among spectators only two values were checked, water's binding among O on Ru and CO's barrier to burning among O on Rh (with 0.44 of a layer, against the measured 0.5), and the mean absolute error was 0.18 eV (20% of the mean size) in rev-vdW-DF2, 0.33 (37%) in r²SCAN+rVV10, 0.18 (21%) in optB88-vdW and 0.27 (30%) in RPBE. These are too few for a pass.", "A lower arrangement may exist. A fragment that is no step's reactant has seldom had such a start.", "Of 161 random states and tops on covered faces, a search twice as long from another seed found one lower by over 0.1 eV for 29 (18%), by 1.12 eV at most, and only a higher one for 25. It found one for 1 of the 2 that had none.", "In 14 random cases with no spin in the narrower cells, VASP's r²SCAN+rVV10 gave the saddles' heights over their two ends within 0.008 eV of this program's on average (1.0% of their mean size), and 0.04 eV at worst."], "search": "The learned potential PET-MAD relaxed 32 starts. Another learned potential relaxed the lowest again, with more starts. DFT relaxed 3 of the proposed structures.", "reaction": "H2O(g) → O* + H2(g)", "its_energy_eV": {"covered": {"rev-vdW-DF2": -0.92, "r²SCAN+rVV10": -0.98, "optB88-vdW": -1.09, "RPBE": -0.49, "range": "0.60 eV, 69% of their mean size (0.17 eV without RPBE)", "signs": "agree"}, "clean": {"rev-vdW-DF2": -1.11, "r²SCAN+rVV10": -1.12, "optB88-vdW": -1.21, "RPBE": -0.74}}, "rise_from_the_clean_face_eV": {"rev-vdW-DF2": 0.19, "r²SCAN+rVV10": 0.14, "optB88-vdW": 0.12, "RPBE": 0.25, "range": "0.13 eV, 74% of their mean size (0.07 eV without RPBE)", "signs": "agree"}, "in_rev-vdW-DF2": {"bonded": "O to 2 Si", "bonded_on_the_clean_face": "O to 1 Si and 1 Ti", "bonds_to_the_slab_Å": {"O1–Si(l)": [1.68, 1.72]}, "bader_charge_e": -1.62, "work_function_eV": {"the_layer_alone": 4.98, "with_it": 4.99}, "wavenumbers_cm-1": "195 401 650", "structure_Å": "O1 0.00 0.00 2.43; Si(l) 0.71 1.10 1.38; Si(l) -0.12 -1.71 2.33"}, "run_times": ["a search for a fragment's layers with the learned potential PET-MAD (102 atoms): 2,171 s on 16 vCPUs (AMD EPYC).", "anneals by molecular dynamics, and relaxations with a learned potential, and not DFT (90 atoms): 84 s on one shared H100.", "relaxations with a learned potential, and not DFT, 2 runs (90 to 91 atoms): 1 to 4 s each on one shared H100.", "rev-vdW-DF2 relaxation of a slab in our DFT code, 8 runs (90 to 91 atoms): 55 to 261 s each on 16 vCPUs (AMD EPYC, Intel Xeon).", "rev-vdW-DF2 single point on a slab in our DFT code, with a search for lower electronic states, 3 runs (90 to 91 atoms): 21 to 316 s each on 16 vCPUs (AMD EPYC).", "a search for a fragment's poses with the learned potential PET-MAD (91 atoms): 124 s on 16 vCPUs (AMD EPYC).", "r²SCAN+rVV10 single point on a slab in our DFT code, with a search for lower electronic states, 2 runs (90 to 91 atoms): 118 to 149 s each on 16 vCPUs (AMD EPYC).", "optB88-vdW single point on a slab in our DFT code, with a search for lower electronic states, 2 runs (90 to 91 atoms): 47 to 49 s each on 16 vCPUs (AMD EPYC, Intel Xeon).", "RPBE single point on a slab in our DFT code, with a search for lower electronic states, 2 runs (90 to 91 atoms): 39 to 52 s each on 16 vCPUs (AMD EPYC, Intel Xeon).", "rev-vdW-DF2 force constants of an adsorbate by finite differences in our DFT code (91 atoms): 83 s on 16 vCPUs (AMD EPYC)."]}